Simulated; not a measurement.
{"formula": "ZrO2", "space_group": "C2/m", "property": "spin–orbit splittings at the band edges", "method": {"name": "r²SCAN with spin–orbit coupling", "program": "dft", "known_error": "In our tests on 11 semiconductors with no atom heavier than tellurium, r²SCAN's split-off energies were typically 5% under the measured ones (in Carrier and Wei, arXiv:cond-mat/0403409), while its gaps are usually too narrow, and its spin splittings have had only one test against measurement (Sakano et al., arXiv:1205.3005)."}, "notes": ["The bands, and so the gap, were made self-consistent with spin–orbit coupling, with no atom moved.", "The crystal has an inversion, which with time reversal keeps every level twofold, so no band's spins are split.", "Coordinates of k are in the reciprocal axes of the conventional cell.", "The remaining notes are on the crystal's structure and ground state.", "The gap in r²SCAN is typically 20 to 30% too narrow, by our tests."], "structure": {"cell": {"a": 13.262, "b": 3.986, "c": 7.058, "beta": 107.15}, "sites": [["Zr", "4i", 0.101, 0, 0.2117], ["Zr", "4i", 0.1925, 0, 0.7875], ["O", "4i", 0.0589, 0, 0.8781], ["O", "4i", 0.1295, 0, 0.5044], ["O", "4i", 0.2604, 0, 0.146], ["O", "4i", 0.3559, 0, 0.7902]], "relaxed_in": "r²SCAN", "starting_structure": "a calculated one from the Alexandria database"}, "values": {"r²SCAN_gap_without_the_coupling_eV": 4.95, "r²SCAN_gap_with_the_coupling_eV": 4.95, "valence_top_at": "near k = (1, 0.25, −0.5)", "conduction_bottom_at": "near k = (0.17, 0, 0.25)", "valence_spin_splitting_meV": 0, "valence_spin_splitting_coefficient_α_eV_Å": 0, "conduction_spin_splitting_meV": 0, "conduction_spin_splitting_coefficient_α_eV_Å": 0}, "measured": ["Measured on ZrO2 (phase not stated): band gap 5.8 eV.", "Measured on ZrO2 (phase not stated): band gap 5.8 eV (gate oxide)."], "ground_state": {"method": "r²SCAN", "program": "dft", "energy_above_hull_meV_per_atom": 91, "magnetic_order": "none"}, "notes_on_the_results": {"notes": ["Without the coupling, neither edge is a threefold level that lies clear of the other bands, so no split-off energy is given.", "The remaining notes are on the crystal's structure and ground state.", "The crystal lies 91 meV per atom above another structure of this formula, a measured one (COD 2300296) in space group P2_1/c."]}, "run_times": {"this_property": ["r²SCAN+SOC single point with band energies (12 atoms, 60 k-points, with a search for the band edges over many further k-points): 7 s on 16 vCPUs (AMD EPYC)."]}}